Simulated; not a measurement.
{"formula": "Tl2AuF8", "space_group": "C2/m", "property": "refractive index and optical absorption", "method": {"name": "r²SCAN by independent particles, moved to HSE06's gap, without excitons, local fields, phonons or spin–orbit coupling", "program": "dft", "known_error": "In our test on PbTe, whose gap spin–orbit coupling nearly closes, this method falsely made it a solar cell of 28% efficiency."}, "notes": ["Spin–orbit coupling, which is left out, may change the gap and this spectrum.", "The onsets share the error of HSE06's gap. We have no test on such magnets, and in our tests on 44 magnetic insulators of 3d metals HSE06 missed the measured gap by 0.7 eV on average.", "The remaining notes are on the crystal's structure and ground state.", "With spin–orbit coupling a gap in r²SCAN is usually too narrow, so it needn't be nearer the real one than the gap without.", "r²SCAN can choose the wrong magnetic order, or give one to a crystal that really has none."], "caution": "Some of these results are doubtful; see the notes after them.", "structure": {"cell": {"a": 7.222, "b": 10.857, "c": 4.073, "beta": 101.12}, "sites": [["Tl", "4g", 0, 0.3346, 0], ["Au", "2a", 0, 0, 0], ["F", "4h", 0, 0.267, 0.5], ["F", "4i", 0.3784, 0, 0.7185], ["F", "8j", 0.187, 0.1484, 0.0784]], "relaxed_in": "r²SCAN", "starting_structure": "a calculated one from the Alexandria database"}, "values": {"refractive_index_at_long_wavelengths": 1.82, "electronic_permittivity": 3.32, "refractive_index_at_589_nm": 1.91, "refractive_index_at_589_nm_by_polarisation": {"perpendicular to the ab plane": 1.78, "along a": 1.91, "along b": 2.02}, "birefringence_at_long_wavelengths": 0.17, "birefringence_at_589_nm": 0.241, "abbe_number": null, "onset_of_direct_absorption_at_1_per_μm_eV": 1.79, "onset_above_band_gap_eV": 0.5, "onset_of_direct_absorption_at_10_per_μm_eV": 2.53, "direct_absorption_at_589_nm_per_μm": 1.1, "efficiency_of_an_ideal_solar_cell_0.5_μm_thick_by_direct_absorption_percent": 19.8}, "ground_state": {"method": "r²SCAN", "program": "dft", "energy_above_hull_meV_per_atom": 59, "magnetic_order": "antiferromagnetic"}, "notes_on_the_results": {"notes": ["Spin–orbit coupling takes much of r²SCAN's gap, so this spectrum, which lacks it, may be far from the real one.", "Every transition is moved up by 1.16 eV, which makes the least direct gap 1.36 eV, as in HSE06. The band gap in HSE06 is 1.29 eV, and without phonons nothing is absorbed between the two.", "The transition across r²SCAN's least direct gap is forbidden or nearly so: its Kane energy 2|p|²/m is under 0.01 eV. The first transition at that point whose mean Kane energy is 1 eV or more lies 2.75 eV higher.", "Direct absorption that is under 1 per μm, but can still matter in a thick piece, begins at the least direct gap of 1.36 eV.", "Some polarisation reaches 1 per μm at 1.50 eV, and at 2.48 eV all of them do, a spread of 0.98 eV. The first polarisation lies perpendicular to the bc plane and the last nearly perpendicular to the ab plane, 85° apart.", "Up to 8 eV, the mean ε₂, smoothed by 0.1 eV, has peaks of 1.5 at 2.6 eV, 2.3 at 5.7 eV and 2.9 at 6.7 eV.", "Light of 589 nm lies above the direct gap, so the index there is the real part of a complex one, which we haven't tested and which can change fast with the wavelength. The mean index rises by 0.1787 from 656 to 486 nm, for an Abbe number of 5.1, which doesn't count, since the crystal absorbs at or near those wavelengths.", "Sunlight (AM1.5G) offers 36.1 mA/cm² above the band gap of 1.29 eV, of which a film 500 nm thick on a mirror, with no reflection at its front, absorbs 21.9 by direct transitions. With only the radiative loss of a perfect absorber with that gap, a film's efficiency would be 19.8%. That is as uncertain as the absorption near the edge.", "The shift exceeds the gap that it corrects, so the strength of the absorption near the edge is uncertain. Where that absorption is strong, the index is uncertain too, even at long wavelengths. In a magnet one shift for all transitions is crude, and those within an ion's own shell, which colour many such crystals, are missing. With Tl, spin–orbit coupling could lower the edge by anything from almost nothing to about 1.2 eV, and no value from this spectrum is corrected for that. If p, d or f levels of Tl and Au form a band edge, spin–orbit coupling mixes them, which can brighten a weak or forbidden transition, though not one that parity forbids, and can shrink the spread between polarisations.", "The remaining notes are on the crystal's structure and ground state.", "Without a U, the gap in r²SCAN of a compound with moments on an open d shell can be several times too narrow."]}, "run_times": {"this_property": ["HSE06 single point with band energies (22 atoms, 3×3×3 k-mesh, bands at 6 k-points, spin-polarised): 65 s on 16 vCPUs (Intel Xeon).", "r²SCAN single point with independent-particle optics (22 atoms, 300 k-points, 150-point k-mesh for the optics, 168 bands, k·p interpolation between the k-points, spin-polarised): 66 s on 16 vCPUs (AMD EPYC).", "r²SCAN single point with independent-particle optics (22 atoms, 300 k-points, 1 k-point for the optics, 26 empty bands, spin-polarised): 85 s on 16 vCPUs (Intel Xeon).", "Together these used 58 vCPU-minutes."]}}